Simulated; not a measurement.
{"formula": "Bi3InS6", "space_group": "Cmc2_1", "property": "electronic permittivity and Born charges", "method": {"name": "HSE06 perturbation theory, with the ions held, on the structure from r²SCAN+rVV10", "program": "dft", "known_error": "In our tests of HSE06 on 19 crystals without moments, the electronic permittivity was typically 2% from the measured one, and at worst 35% too low."}, "notes": ["The indices and the reflectance, at normal incidence, hold well below the gap and above the vibrations, and the polarisability is by Clausius and Mossotti's relation. A single permittivity is a mean over directions, and the single index and the reflectance follow from the mean electronic permittivity. The principal indices are listed lowest first, and the birefringence is their spread.", "Tensors have x along a and y in the plane of a and b, and a Born tensor is that of the atom at its site's listed position, with a row for each direction of the field. An element's sites are numbered in the structure's order.", "The structure's stability wasn't tested in HSE06.", "The values leave out spin–orbit coupling.", "The remaining notes are on the crystal's structure and ground state.", "Without spin–orbit coupling, the gap in r²SCAN+rVV10 of a compound of Pb, Bi or Po can be far wider than the real one, as it is in PbTe and Bi₂Te₃.", "With spin–orbit coupling a gap in r²SCAN+rVV10 is usually too narrow, so it needn't be nearer the real one than the gap without."], "caution": "Some of these results are doubtful; see the notes after them.", "structure": {"cell": {"a": 11.064, "b": 13.673, "c": 6.662}, "sites": [["Bi", "4a", 0, 0.0997, 0], ["Bi", "8b", 0.1879, 0.3968, 0.0693], ["In", "4a", 0, 0.3024, 0.6058], ["S", "4a", 0, 0.2775, 0.2459], ["S", "4a", 0, 0.4632, 0.7747], ["S", "8b", 0.1617, 0.03, 0.2828], ["S", "8b", 0.1707, 0.2299, 0.7981]], "relaxed_in": "r²SCAN+rVV10", "starting_structure": "a calculated one from the Alexandria database"}, "values": {"electronic_permittivity": 10.6, "refractive_index": 3.26, "principal_refractive_indices": [3.204, 3.275, 3.299], "birefringence": 0.095, "reflectance_below_the_gap": 0.281, "electronic_polarisability_Å3_per_formula_unit": 45.9, "electronic_permittivity_tensor": [[10.9, 0, 0], [0, 10.3, 0], [0, 0, 10.7]], "born_charges_e": [{"site": "Bi1", "mean": 5.56, "tensor": [[6.43, 0, 0], [0, 5.1, -0.29], [0, -0.57, 5.15]]}, {"site": "Bi2", "mean": 6.01, "tensor": [[6.54, 0.58, 0.36], [0.44, 5.84, -0.28], [0.63, -0.12, 5.66]]}, {"site": "In", "mean": 2.9, "tensor": [[2.33, 0, 0], [0, 2.45, -0.21], [0, 0.13, 3.93]]}, {"site": "S1", "mean": -3.15, "tensor": [[-2.97, 0, 0], [0, -3.04, -0.16], [0, 0.18, -3.46]]}, {"site": "S2", "mean": -3.67, "tensor": [[-4.29, 0, 0], [0, -3.39, 1.17], [0, 0.99, -3.33]]}, {"site": "S3", "mean": -3.56, "tensor": [[-4.3, -0.17, -1.12], [-0.08, -2.59, -0.27], [-0.74, -0.24, -3.81]]}, {"site": "S4", "mean": -3.27, "tensor": [[-2.99, 0.5, 0.99], [0.45, -3.82, -1.01], [0.97, -0.82, -3.0]]}]}, "ground_state": {"method": "r²SCAN+rVV10", "program": "dft", "energy_above_hull_meV_per_atom": 61, "magnetic_order": "none"}, "notes_on_the_results": {"notes": ["Those differ slightly, which adds to the error of any difference between the runs, and can by itself fail a check.", "The field's first k-mesh was too coarse, so HSE06's response is from a finer one."]}, "run_times": {"this_property": ["HSE06 single point (20 atoms, 8 k-points): 27 s on 16 vCPUs (Intel Xeon).", "HSE06 DFPT permittivity and Born charges with their ground state (20 atoms, 8 k-points): 8.4 min on 32 vCPUs (Intel Xeon).", "r²SCAN DFPT permittivity and Born charges with their ground state (20 atoms, 8 k-points): 1.9 min on 16 vCPUs (Intel Xeon).", "r²SCAN DFPT permittivity and Born charges with their ground state (20 atoms, 32 k-points, further k-points of its own for the field's response): 59 s on 16 vCPUs (AMD EPYC).", "HSE06 DFPT permittivity and Born charges with their ground state (20 atoms, 54 k-points, further k-points of its own for the field's response): 3.8 min on 32 vCPUs (Intel Xeon).", "Together these used 7.4 vCPU-hours."]}}